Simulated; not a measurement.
{"material": "amorphous SiO₂/largely crystalline HfO₂ with an oxide layer of 50% Nb and 50% Zr", "family": "dipole layers between amorphous silica and largely crystalline hafnia", "design": {"dopant": "Nb", "codopant": "Zr", "share": 50}, "added_cations_1e14_per_cm2": {"Nb": 3.63, "Zr": 3.63}, "method": "Learned potentials made this structure. NEP89 quenched the two films, and PET-MAD relaxed them, and then, with every mass set to 25 u, melted the middle of the stack at 5000 K, held it at 3200 K for 4.5 ps, cooled it to 1400 K in 9 ps and then to 100 K, and relaxed it. r²SCAN at 500 eV (PAW, Γ point, dipole correction) then relaxed it for up to 12 steps, towards 0.12 eV/Å. Atoms tagged 0 stayed where the potentials put them, and those tagged 2 moved as one body. The undoped stacks' and crystalline oxides' values were calculated beforehand in the DFT code, with the same PAW files. A threshold shift is the vacuum step of a blank, which is the same stack with a layer of HfO₂, less this stack's.", "check_against_measurements": "This method missed its check: for six elements, differences between mean shifts were 0.32 V off, where 0.25 was allowed and predicting no change gives 0.44. That supports a large change's direction, and not its size. The other quantities are unchecked. No measured shift was compared for Nb. No measured shift was compared for Zr.", "limits": "There is no silicon channel, gate metal or fixed charge, and the layer was put at the interface by hand. The potentials have no explicit long-range electrostatics. PET-MAD's energies favour large dipoles more than r²SCAN's do, so it probably exaggerates differences between layers. The slab's free faces can set its gap. The melt's height is fixed by an assumed volume for each oxide, which the added thickness mostly repeats.", "note": "This is one small glass. Its step scatters from glass to glass by 0.6 to 1.2 V, depending on the layer, so only the mean of many is a prediction. A state's shares are as the DFT code divides it among the atoms, and another division would give other shares.", "zero_of_the_shifts": "The blank only adds HfO₂ to HfO₂, which should shift nothing, yet its vacuum step lies 0.26 ± 0.05 V from that of the stack with no layer, for an unknown cause. So the zero of these shifts is unsure by about that much, and those from the blank were mostly more negative than the measured ones. This layer's mean shift is negative from the blank and positive from the stack with no layer, so the calculation doesn't show which way it moves a threshold.", "threshold_shift_of_all_cells_V": {"mean": -0.132, "standard_error": 0.067, "cells": 126, "mean_from_the_stack_with_no_layer": 0.133}, "r2SCAN": {"vacuum_step_hafnia_less_silica_eV": -1.231, "slab_gap_eV": 3.61, "highest_filled_state_shares": {"O": 0.94, "Si": 0.0, "Hf": 0.05, "Nb": 0.0, "Zr": 0.0}, "lowest_empty_state_shares": {"O": 0.31, "Si": 0.01, "Hf": 0.04, "Nb": 0.62, "Zr": 0.03}, "threshold_shift_V": -0.395, "largest_force_left_eV_per_angstrom": 0.112, "dopants": {"Nb": {"effective_coordination_number": 4.7, "oxygen_bond_angstrom": 1.911, "share_of_its_oxygens_on_Si": 0.22, "share_of_its_oxygens_on_Hf": 0.5}, "Zr": {"effective_coordination_number": 4.88, "oxygen_bond_angstrom": 2.066, "share_of_its_oxygens_on_Si": 0.47, "share_of_its_oxygens_on_Hf": 0.47}}, "Si_O_Si_bridges": 41, "oxygens_on_one_Si": 14, "O_O_bonds": 0}, "structure_from_the_learned_potentials": {"cell_angstrom": [10.5, 10.5, 30.0], "elements": "O Si O O O O O O O O O O O Si Si Si O O Si Si O O O O Si Si O Si Si O Si O Si O O O O Si O Si Si O O O Si O O O O O Si O O O O O O O Si O Si O Si O O Si Si Si Si O O O O Hf O O O Hf O O O Hf O O Hf O O Hf Hf O O Hf O O O O Hf O O O O Hf Hf O Hf O Hf Hf O Hf O O O Hf O O Hf O O Hf O O O Hf Hf O Hf O O O O Hf Hf O O Hf O O O O O Hf O O O Nb Zr O O O O O O O Zr O Zr Zr O O O Nb O O O O O Nb O Nb", "tags": "10011000111011110011001000001110011011000111110101101001111000011100110012112122211122112221111112212122222121121222112122112111221221122111222111111111111111111111111111", "positions_angstrom": [[7.543, 9.3, 11.896], [8.002, 7.991, 6.312], [7.133, 3.147, 7.683], [7.994, 6.526, 9.794], [1.138, 6.607, 10.762], [8.863, 3.274, 5.775], [6.727, 7.056, 5.925], [1.797, 2.548, 8.762], [9.674, 7.676, 12.278], [3.876, 8.277, 17.385], [3.181, 8.08, 10.139], [3.029, 1.208, 6.848], [10.033, 10.273, 12.399], [6.103, 10.015, 12.168], [9.625, 3.819, 11.781], [5.354, 8.235, 17.954], [7.755, 9.486, 5.65], [6.931, 1.698, 5.426], [1.042, 6.774, 14.984], [2.606, 2.398, 14.117], [6.109, 5.636, 8.058], [7.339, 0.576, 7.786], [10.344, 3.699, 10.326], [2.779, 5.827, 8.664], [5.842, 5.8, 6.471], [6.678, 1.872, 8.553], [9.803, 2.257, 8.231], [6.895, 0.259, 6.228], [4.546, 8.864, 9.739], [1.359, 6.844, 13.41], [0.35, 6.574, 12.169], [10.271, 7.116, 8.443], [10.006, 3.238, 6.912], [2.2, 2.656, 15.702], [6.035, 4.915, 10.403], [5.298, 10.439, 6.23], [5.263, 9.095, 13.247], [6.661, 3.547, 11.041], [10.113, 4.796, 7.358], [2.876, 5.554, 7.064], [8.895, 7.682, 9.101], [6.956, 2.252, 10.093], [7.984, 1.729, 18.135], [5.188, 9.937, 10.812], [9.147, 9.092, 11.695], [8.035, 3.982, 11.717], [8.03, 8.326, 7.897], [3.484, 5.64, 11.219], [1.516, 6.285, 6.479], [4.071, 1.71, 14.141], [0.321, 1.194, 12.237], [4.183, 9.732, 8.396], [7.883, 2.375, 14.998], [0.881, 2.665, 6.263], [4.234, 6.1, 6.34], [9.311, 8.902, 10.089], [1.649, 1.438, 13.162], [2.83, 3.918, 13.551], [2.651, 6.528, 10.152], [3.01, 3.944, 6.87], [10.464, 6.344, 7.019], [6.355, 4.455, 5.656], [4.367, 0.51, 7.433], [10.206, 5.131, 12.477], [0.566, 1.24, 10.608], [6.418, 6.218, 9.509], [2.219, 2.569, 7.182], [7.271, 3.165, 6.07], [0.361, 2.403, 9.492], [5.621, 7.624, 9.659], [9.401, 7.14, 6.013], [5.075, 1.674, 8.336], [7.317, 7.425, 20.874], [9.055, 9.946, 24.146], [3.863, 7.044, 20.932], [0.122, 7.058, 20.943], [5.555, 8.482, 22.753], [6.729, 0.18, 17.732], [2.055, 0.705, 22.566], [2.056, 3.23, 22.754], [7.305, 0.739, 24.522], [9.214, 1.013, 20.079], [6.841, 4.638, 20.585], [1.928, 8.363, 19.414], [7.304, 7.364, 23.042], [3.803, 5.99, 24.514], [10.335, 9.746, 20.489], [9.582, 5.607, 17.324], [2.055, 9.947, 24.147], [3.806, 8.798, 24.574], [9.053, 0.699, 22.563], [5.154, 0.514, 20.517], [5.552, 1.59, 18.819], [3.844, 2.065, 20.958], [9.719, 7.995, 17.936], [0.774, 4.519, 20.557], [2.191, 3.01, 20.091], [3.805, 0.74, 24.517], [2.055, 8.48, 22.755], [10.346, 1.164, 18.238], [5.556, 5.956, 22.561], [2.037, 6.28, 20.262], [3.805, 2.115, 23.047], [9.055, 3.225, 22.758], [5.555, 4.699, 24.143], [7.302, 3.549, 24.572], [3.803, 7.366, 23.044], [9.135, 8.181, 19.867], [7.304, 8.798, 24.569], [5.947, 5.177, 16.416], [1.897, 10.119, 16.827], [0.306, 3.546, 24.572], [8.051, 6.345, 16.364], [5.556, 9.948, 24.146], [9.056, 8.477, 22.754], [0.302, 5.988, 24.522], [9.343, 4.882, 20.757], [3.725, 9.805, 21.02], [9.058, 5.949, 22.562], [5.706, 6.258, 20.447], [2.049, 5.954, 22.564], [3.806, 3.549, 24.572], [1.336, 6.033, 18.131], [1.871, 10.204, 20.559], [0.304, 7.36, 23.048], [0.098, 1.356, 15.71], [6.921, 3.064, 19.337], [5.347, 6.903, 15.46], [0.306, 8.796, 24.574], [7.304, 5.99, 24.514], [0.401, 5.394, 15.594], [2.054, 4.698, 24.146], [7.304, 2.112, 23.048], [4.12, 4.785, 16.979], [8.104, 9.896, 19.315], [0.305, 2.112, 23.046], [5.555, 3.232, 22.752], [0.552, 1.785, 20.911], [8.409, 10.439, 16.424], [5.868, 1.003, 16.012], [5.558, 0.706, 22.565], [9.055, 4.697, 24.146], [0.303, 0.737, 24.518], [6.594, 8.718, 16.964], [8.956, 5.978, 19.207], [1.409, 1.342, 17.256], [8.687, 8.473, 16.191], [3.282, 4.701, 19.976], [9.607, 3.659, 17.049], [8.932, 3.138, 19.935], [9.88, 2.458, 12.611], [5.883, 6.219, 12.862], [6.415, 0.894, 12.937], [2.326, 0.968, 19.091], [4.434, 4.774, 12.69], [5.664, 3.953, 14.779], [1.924, 8.171, 17.409], [2.24, 4.674, 16.718], [2.436, 6.767, 15.816], [7.191, 1.557, 20.881], [6.935, 4.172, 17.72], [9.022, 1.964, 16.407], [1.837, 3.208, 18.104], [0.181, 8.021, 15.572], [5.502, 9.495, 19.019], [5.509, 3.212, 12.128], [5.711, 6.736, 18.469], [5.938, 1.997, 14.481], [7.876, 8.143, 14.354], [6.15, 7.629, 14.013]]}, "structure_after_r2SCAN": {"cell_angstrom": [10.5, 10.5, 30.0], "elements": "O Si O O O O O O O O O O O Si Si Si O O Si Si O O O O Si Si O Si Si O Si O Si O O O O Si O Si Si O O O Si O O O O O Si O O O O O O O Si O Si O Si O O Si Si Si Si O O O O Hf O O O Hf O O O Hf O O Hf O O Hf Hf O O Hf O O O O Hf O O O O Hf Hf O Hf O Hf Hf O Hf O O O Hf O O Hf O O Hf O O O Hf Hf O Hf O O O O Hf Hf O O Hf O O O O O Hf O O O Nb Zr O O O O O O O Zr O Zr Zr O O O Nb O O O O O Nb O Nb", "tags": "10011000111011110011001000001110011011000111110101101001111000011100110012112122211122112221111112212122222121121222112122112111221221122111222111111111111111111111111111", "positions_angstrom": [[7.481, 9.1, 11.94], [8.002, 7.991, 6.312], [7.133, 3.147, 7.683], [8.006, 6.52, 9.796], [1.125, 6.547, 10.776], [8.863, 3.274, 5.775], [6.727, 7.056, 5.925], [1.797, 2.548, 8.762], [9.724, 7.666, 12.309], [3.598, 7.718, 17.415], [3.187, 7.996, 10.158], [3.029, 1.208, 6.848], [9.871, 10.26, 12.377], [6.039, 9.811, 12.202], [9.524, 3.747, 11.785], [5.095, 7.687, 17.909], [7.755, 9.486, 5.65], [6.931, 1.698, 5.426], [0.857, 6.208, 14.966], [2.519, 2.068, 14.116], [6.109, 5.636, 8.058], [7.339, 0.576, 7.786], [10.263, 3.644, 10.336], [2.779, 5.827, 8.664], [5.842, 5.8, 6.471], [6.678, 1.872, 8.553], [9.803, 2.257, 8.231], [6.895, 0.259, 6.228], [4.526, 8.811, 9.724], [1.304, 6.55, 13.452], [0.312, 6.489, 12.165], [10.271, 7.116, 8.443], [10.006, 3.238, 6.912], [2.093, 2.099, 15.706], [6.074, 4.865, 10.345], [5.298, 10.439, 6.23], [5.212, 8.882, 13.273], [6.577, 3.493, 11.035], [10.113, 4.796, 7.358], [2.876, 5.554, 7.064], [8.895, 7.682, 9.101], [6.955, 2.213, 10.09], [7.732, 1.145, 18.146], [5.144, 9.839, 10.84], [9.085, 9.016, 11.706], [7.923, 3.834, 11.82], [8.03, 8.326, 7.897], [3.402, 5.478, 11.254], [1.516, 6.285, 6.479], [3.988, 1.417, 14.024], [0.235, 1.114, 12.197], [4.183, 9.732, 8.396], [7.735, 1.95, 15.064], [0.881, 2.665, 6.263], [4.234, 6.1, 6.34], [9.28, 8.888, 10.103], [1.572, 1.195, 13.111], [2.691, 3.66, 13.737], [2.646, 6.444, 10.184], [3.01, 3.944, 6.87], [10.464, 6.344, 7.019], [6.355, 4.455, 5.656], [4.367, 0.51, 7.433], [10.041, 5.107, 12.428], [0.516, 1.194, 10.578], [6.434, 6.194, 9.508], [2.219, 2.569, 7.182], [7.271, 3.165, 6.07], [0.349, 2.385, 9.49], [5.622, 7.592, 9.64], [9.401, 7.14, 6.013], [5.075, 1.674, 8.336], [7.016, 6.806, 20.844], [8.751, 9.298, 24.114], [3.568, 6.429, 20.898], [-0.177, 6.428, 20.916], [5.251, 7.835, 22.721], [6.451, -0.347, 17.664], [1.751, 0.058, 22.534], [1.752, 2.583, 22.723], [7.002, 0.092, 24.49], [8.926, 0.409, 20.039], [6.534, 4.047, 20.534], [1.63, 7.741, 19.415], [7.0, 6.716, 23.011], [3.5, 5.343, 24.482], [10.044, 9.135, 20.476], [9.436, 5.115, 17.298], [1.752, 9.3, 24.116], [3.502, 8.15, 24.542], [8.749, 0.052, 22.531], [4.864, -0.091, 20.478], [5.267, 1.004, 18.784], [3.542, 1.445, 20.928], [9.511, 7.439, 17.952], [0.481, 3.901, 20.519], [1.905, 2.409, 20.064], [3.502, 0.092, 24.486], [1.752, 7.833, 22.724], [10.103, 0.616, 18.195], [5.252, 5.309, 22.529], [1.739, 5.667, 20.238], [3.501, 1.468, 23.015], [8.751, 2.578, 22.726], [5.252, 4.052, 24.111], [6.998, 2.902, 24.541], [3.5, 6.719, 23.013], [8.848, 7.588, 19.857], [7.0, 8.15, 24.538], [5.766, 4.772, 16.448], [1.63, 9.529, 16.782], [0.003, 2.899, 24.541], [7.812, 5.84, 16.419], [5.252, 9.301, 24.114], [8.753, 7.829, 22.723], [-0.001, 5.34, 24.491], [9.052, 4.285, 20.71], [3.442, 9.192, 20.973], [8.755, 5.302, 22.53], [5.4, 5.656, 20.407], [1.746, 5.307, 22.532], [3.502, 2.902, 24.54], [1.047, 5.434, 18.102], [1.582, 9.589, 20.548], [0.001, 6.713, 23.016], [-0.091, 0.905, 15.713], [6.634, 2.473, 19.305], [5.067, 6.416, 15.326], [0.002, 8.149, 24.542], [7.001, 5.343, 24.482], [0.237, 4.784, 15.486], [1.751, 4.051, 24.114], [7.0, 1.465, 23.016], [3.91, 4.303, 16.932], [7.849, 9.287, 19.24], [0.002, 1.464, 23.015], [5.251, 2.584, 22.72], [0.267, 1.154, 20.875], [8.173, 9.919, 16.394], [5.645, 0.571, 15.99], [5.254, 0.058, 22.534], [8.752, 4.05, 24.114], [-0.001, 0.09, 24.486], [6.29, 8.196, 16.866], [8.69, 5.376, 19.15], [1.209, 0.765, 17.237], [8.444, 7.946, 16.229], [2.995, 4.098, 19.941], [9.383, 3.163, 17.132], [8.634, 2.536, 19.934], [9.889, 2.421, 12.628], [5.737, 5.991, 12.759], [6.349, 0.721, 12.918], [2.052, 0.35, 19.067], [4.265, 4.557, 12.78], [5.56, 3.604, 14.747], [1.636, 7.596, 17.409], [2.053, 4.091, 16.665], [2.211, 6.206, 15.858], [6.89, 0.928, 20.842], [6.587, 3.518, 17.65], [8.837, 1.463, 16.472], [1.632, 2.612, 18.071], [-0.081, 7.364, 15.633], [5.272, 8.921, 18.981], [5.329, 3.123, 11.999], [5.493, 6.183, 18.404], [5.829, 1.66, 14.524], [7.723, 7.629, 14.361], [5.958, 7.3, 14.01]]}, "run_times": ["melt and quench of 2 cells with the learned potential PET-MAD, 64 runs (170 atoms): 2,002 to 7,638 s each on 4 vCPUs (AMD EPYC, Intel Xeon).", "r²SCAN relaxation, 128 runs (170 atoms): 120 to 1,322 s each on 16 vCPUs (AMD EPYC, Intel Xeon).", "HSE06 single point, 4 runs (170 atoms): 693 to 792 s each on 16 vCPUs (AMD EPYC)."]}